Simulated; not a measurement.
{"material": "amorphous Si₉₅Ca₅ oxide", "nominal_atomic_percent": {"Ca": 1.69, "O": 66.1, "Si": 32.2}, "how_its_cells_were_made": "The learned potential PET-MAD-S 1.6 cooled 6 melts of about 100 atoms (starting temperature 4200 to 4500 K) at 93 to 99 K/ps, with its pressure corrected to DFT's, to 45% of their starting temperature, and then to 300 K in a few ps. VASP, in r²SCAN+rVV10 without spin, then relaxed each glass's atoms and volume at 0 K. Springs kept the hot anions from pairing. So fast a quench leaves more disorder than a real glass has, and the composition may really crystallise or unmix.", "cell": "Number 4 of 6. One cell's values scatter about the glass's.", "atoms_in_the_cell": {"Ca": 2, "O": 66, "Si": 32}, "structure": {"method": "A learned potential's quench, last relaxed in r²SCAN+rVV10 by our DFT code.", "cubic_cell_side_angstrom": 11.264, "positions_angstrom": {"Ca": [[4.56, 1.04, 2.63], [7.27, 10.12, 8.89]], "O": [[0.87, 7.47, 4.85], [8.63, 9.97, 7.37], [6.26, 8.47, 1.0], [6.7, 3.89, 10.41], [9.96, 5.2, 2.55], [3.92, 4.59, 7.13], [0.35, 1.52, 8.99], [4.48, 9.33, 10.4], [2.53, 4.88, 1.57], [3.42, 7.39, 1.31], [11.2, 0.86, 0.17], [4.21, 10.02, 1.54], [2.51, 2.61, 8.32], [2.99, 2.31, 1.98], [2.84, 5.83, 9.27], [3.65, 0.33, 9.36], [9.93, 5.65, 11.19], [6.51, 1.68, 3.37], [3.41, 0.21, 4.63], [7.04, 6.34, 10.99], [0.42, 3.31, 1.98], [10.32, 9.75, 1.0], [2.18, 9.51, 8.76], [6.9, 4.22, 2.82], [4.88, 5.91, 2.74], [3.15, 2.82, 5.23], [1.64, 1.02, 6.52], [1.59, 2.92, 11.06], [11.01, 10.07, 9.8], [10.27, 9.48, 5.33], [10.24, 3.15, 10.46], [4.82, 9.63, 7.99], [1.68, 9.26, 1.06], [8.62, 7.32, 1.44], [4.68, 5.25, 0.24], [4.24, 9.12, 5.55], [11.21, 7.3, 1.59], [0.81, 7.56, 9.66], [7.32, 2.08, 0.98], [0.32, 5.02, 9.24], [1.63, 9.81, 5.47], [8.88, 7.54, 6.2], [9.03, 4.83, 8.8], [8.79, 0.06, 10.92], [5.42, 5.68, 9.03], [10.98, 8.69, 7.62], [11.02, 5.41, 5.73], [6.4, 8.05, 6.53], [7.16, 3.18, 7.89], [9.06, 2.73, 2.63], [4.22, 1.16, 6.97], [4.9, 2.62, 9.13], [4.07, 7.18, 7.36], [7.3, 5.61, 6.96], [6.23, 11.04, 0.3], [1.43, 6.52, 7.3], [0.29, 9.41, 3.2], [2.42, 5.35, 5.13], [8.0, 8.7, 10.34], [2.96, 9.03, 3.4], [6.93, 6.36, 4.5], [0.27, 3.18, 6.93], [7.05, 1.33, 9.72], [9.07, 3.78, 6.3], [10.81, 3.27, 4.37], [5.06, 4.51, 4.82]], "Si": [[5.38, 9.68, 0.45], [7.57, 7.76, 0.26], [7.43, 0.86, 11.24], [6.0, 5.24, 3.71], [0.21, 8.89, 1.7], [5.94, 5.31, 10.52], [1.95, 3.32, 1.37], [3.82, 1.68, 8.47], [7.43, 2.66, 2.56], [7.42, 6.89, 5.98], [3.64, 4.34, 5.55], [3.85, 5.82, 1.49], [1.32, 6.22, 8.89], [1.12, 2.06, 7.68], [0.4, 9.02, 4.74], [9.61, 8.95, 6.71], [9.91, 6.34, 1.4], [10.38, 3.64, 2.85], [3.08, 1.32, 5.81], [4.05, 5.79, 8.2], [10.33, 10.8, 11.07], [3.68, 9.99, 9.13], [0.27, 2.15, 10.51], [10.6, 3.87, 5.82], [1.15, 6.18, 5.75], [6.48, 2.78, 9.28], [8.17, 4.38, 7.5], [10.16, 4.68, 9.94], [4.88, 8.45, 6.84], [0.59, 9.0, 8.94], [3.05, 8.86, 1.8], [3.06, 9.85, 4.77]]}}, "density": {"method": "The volume that VASP's r²SCAN+rVV10 gave after the learned potential's quench.", "known_error": "It was 4% from the measured density (root mean square) in 45 oxide glasses and dense films.", "g_per_cm3": 2.36}, "thermal_conductivity": {"method": "Calculated by the harmonic theory of Allen and Feldman, in r²SCAN+rVV10 without spin, by our plane-wave PAW DFT code. That relaxed the cell's atoms again at its volume, to 0.003 eV/Å, and found its force constants by perturbation theory, at 500 eV and Γ. They were interpolated to 4×4×4 wavevectors, with the long-ranged forces of the Born charges. A mode's diffusivity sums its couplings to the others by the heat flux, and we gave that sum's delta function a Gaussian's standard deviation of 1.5 meV, which is four spacings of the lower half of the modes. The modes have Bose–Einstein statistics, and the structure is frozen at every temperature. Anharmonicity, the long free paths of sound waves, any electrons' heat and a film's interfaces are left out.", "known_error": "It usually reads low, and it failed its check on films. For about 55 bulk oxide glasses at room temperature, it gave a median 0.8 of the measured value, and 0.65 to 1.1 for eight in ten. About a quarter of those were measured as diffusivities, which we multiplied by our own heat capacities. For 19 oxide and nitride films the median was 0.8 too, but that range was 0.5 to 1.6, and it predicted the changes between one laboratory's films no better than assuming none. In–Zn and In–Ga–Zn oxides read 0.45 to 0.75, and no oxide of Hf or Zr could be checked. Other temperatures are nearly unchecked, and the cold values can be much lower still, as Si₃N₄'s was at 100 K.", "at_300_k_w_per_m_k": 1.04, "along_x_y_and_z_at_300_k_w_per_m_k": [1.19, 0.978, 0.961], "by_temperature_w_per_m_k": {"100 K": 0.53, "150 K": 0.73, "200 K": 0.868, "250 K": 0.968, "300 K": 1.04, "400 K": 1.15, "500 K": 1.21, "600 K": 1.25}}, "dielectric_response": {"method": "Perturbation theory in r²SCAN+rVV10 by our DFT code, on a shifted 2×2×2 mesh, with the ions' part from the harmonic modes at Γ. One soft mode can dominate that part in a cell.", "known_error": "These weren't themselves checked against measurements. In 356 oxide cells both constants were a median 2% above those of a method in VASP, whose static constant erred by about 25% against measured oxides. That one was 1.6 to 1.8 times too high for five of nine films with much La or Zr, and only 0.4 to 0.6 of the four highest measured constants, those of Nb₂O₅, SrTa₂O₆, LaLuO₃ and a bismuth borate.", "electronic_dielectric_constant": 2.26, "static_dielectric_constant": 4.76, "mean_born_charges_e": {"Ca": 2.28, "O": -1.65, "Si": 3.26}}, "run_times": ["r²SCAN+rVV10 relaxation, perturbation theory with a field and Allen–Feldman sums in our DFT code (100 atoms): 452 s on 16 vCPUs (AMD EPYC)."]}